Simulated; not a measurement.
{"formula": "Be", "space_group": "P6_3/mmc", "property": "the elastic constants, and the bulk, shear and Young's moduli, in a hybrid", "method": {"name": "small strains in a hybrid, starting from the crystal as relaxed in B3LYP", "program": "dft", "run_in": "B3LYP", "as_run": ["The DFT code strained the relaxed crystal in B3LYP. Its stresses are corrected for a coarse k-mesh by runs of r²SCAN. r²SCAN has next to no gap there, so that correction is rough. With unscreened exchange a metal's shear constants may be further off."], "in_general": "The crystal is strained slightly along each independent direction, in the hybrid that relaxed it and its own magnetic order. Each cell's atoms are relaxed on a coarse k-mesh, and r²SCAN's change of stress on a fine one corrects for that, except in a magnetic or correlated insulator, or where a strain nearly closes r²SCAN's gap. The moduli are Hill's means at 0 K. The DFT code relaxes the crystal and each strained cell's atoms, and gives the stresses. Our own scripts combine them and fit the constants."}, "caution": "Some of these results are doubtful; see the notes after them.", "structure": {"cell": {"a": 2.265, "c": 3.533}, "sites": [["Be", "2c", "1/3", "2/3", 0.25]], "relaxed_in": "B3LYP", "starting_structure": "a measured one from the Crystallography Open Database"}, "values": {"bulk_modulus_in_GPa": 124, "shear_modulus_in_GPa": 163, "Young's_modulus_in_GPa": 340}, "notes_on_the_results": {"notes": ["The DFT code strained the relaxed crystal in B3LYP. Its stresses are corrected for a coarse k-mesh by runs of r²SCAN. r²SCAN has next to no gap there, so that correction is rough. With unscreened exchange a metal's shear constants may be further off.", "Elastic constants in GPa (atoms relaxed under strains of about 2%, x along a and y in the plane of a and b): C₁₁ = 311, C₁₂ = 23.7, C₁₃ = 17.2, C₃₃ = 385, C₄₄ = 179.", "A polycrystal, by Hill's mean: bulk modulus 124 GPa, shear modulus 163 GPa, Young's modulus 340 GPa, Poisson's ratio 0.04.", "With 4,332 k-points on the coarse mesh in place of 3,179, the bulk and shear moduli are 125 and 162 GPa, and single strains' stiffnesses move by up to 2%.", "Held at the hybrid's lattice and not its own, and with its atoms relaxed, r²SCAN gives a bulk modulus of 128 GPa and a shear modulus of 169 GPa."], "on_the_method": {"caveats": ["With 4,332 k-points on the coarse mesh in place of 3,179, the bulk and shear moduli are 125 and 162 GPa, and single strains' stiffnesses move by up to 2%."]}}, "run_times": {"this_calculation": ["r²SCAN relaxation in a fixed cell for the elastic constants, 5 runs (2 atoms, 29,808 k-points): from 2 s (1 step) to 20 s (3 steps) on 16 vCPUs (AMD EPYC), summing to 43 s.", "B3LYP relaxation in a fixed cell for the elastic constants, 4 runs (2 atoms, 3,179 k-points): from 16 s (1 step) to 1.9 min (3 steps) on 16 vCPUs, summing to 3.9 min.", "r²SCAN single point for the elastic constants, 10 runs (2 atoms): from 1 s (3,179 k-points) to 5 s (4,332 k-points) on 4 vCPUs, summing to 27 s.", "r²SCAN single point for the elastic constants, 2 runs (2 atoms, 29,808 k-points): 5 to 11 s each on 16 vCPUs (AMD EPYC).", "B3LYP single point for the elastic constants, 4 runs (2 atoms, 4,332 k-points): 20 to 95 s each on 16 vCPUs (AMD EPYC), summing to 3.6 min.", "Together these used 2.3 vCPU-hours."]}}